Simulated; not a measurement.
{"formula": "Sc6Ru5Ir", "space_group": "Immm", "property": "Mössbauer parameters", "of": {"nucleus": "99Ru"}, "method": {"name": "r²SCAN", "program": "dft", "known_error": "In our tests its isomer shifts missed 11 measured ones by 0.06 mm/s on average, of a range of 1.9."}, "notes": ["The parameters are for atoms at rest. Velocities are for the γ ray of 89.4 keV. The coupling is eQVzz, for the excited level's tabulated quadrupole moment Q of +231 mb (Stone, IAEA, INDC(NDS)-0833, 2021). A site's number counts its element's sites in the structure's order.", "The isomer shift is against Ru metal, from the density at the nucleus by a straight line that is fitted to the measured shifts of 11 sites. Four of those are complex ions, which we calculated in salts of our own choice. We haven't compared this nucleus's calculated couplings with measured ones.", "Spin–orbit coupling is left out, which can move the gradients at and beside Ir. In our tests it moved some heavy elements' by next to nothing, and Bi's in Bi₂Se₃ by over half."], "structure": {"cell": {"a": 4.519, "b": 6.388, "c": 13.554}, "sites": [["Sc", "4g", 0, 0.2475, 0], ["Sc", "8l", 0, 0.2513, 0.3325], ["Ru", "2b", 0, 0.5, 0.5], ["Ru", "4i", 0, 0, 0.1671], ["Ru", "4j", 0.5, 0, 0.3343], ["Ir", "2c", 0.5, 0.5, 0]], "relaxed_in": "r²SCAN", "starting_structure": "a calculated one from the Alexandria database"}, "values": {"sites": {"Ru1": {"isomer_shift_mm_per_s": -0.15, "quadrupole_coupling_mm_per_s": 0.14, "Vzz_1e21_V_per_m2": 1.77, "asymmetry": 0.34, "Vzz_axis": "along b"}, "Ru2": {"isomer_shift_mm_per_s": -0.12, "quadrupole_coupling_mm_per_s": 0.03, "Vzz_1e21_V_per_m2": 0.45, "asymmetry": 0.21, "Vzz_axis": "along b"}, "Ru3": {"isomer_shift_mm_per_s": -0.15, "quadrupole_coupling_mm_per_s": -0.03, "Vzz_1e21_V_per_m2": -0.45, "asymmetry": 0.7, "Vzz_axis": "along b"}}, "mean_isomer_shift_mm_per_s": -0.14}, "ground_state": {"method": "r²SCAN", "program": "dft", "energy_above_hull_meV_per_atom": 0, "magnetic_order": "none"}, "notes_on_the_results": {"notes": ["At Ru1, a coarser mesh of k-points changes the quadrupole coupling by 0.01 mm/s.", "By Löwdin's projections, Ru1's d orbitals hold 7.62 electrons, and dxy + dx²−y² − (dxz + dyz)/2 − dz² is +0.03, with z along the axis of Vzz; Ru2's d orbitals hold 7.62 electrons, and dxy + dx²−y² − (dxz + dyz)/2 − dz² is 0.00, with z along the axis of Vzz; Ru3's d orbitals hold 7.63 electrons, and dxy + dx²−y² − (dxz + dyz)/2 − dz² is −0.01, with z along the axis of Vzz. These counts move charge from anions to cations, so they compare only between sites with like neighbours, and to about 0.03 electron. A positive imbalance makes Vzz more positive, but uneven p orbitals, which aren't counted, often outweigh it."]}, "run_times": {"this_property": ["r²SCAN single point with electric field gradients, 2 runs (12 atoms): 12 s (480 k-points) and 19 s (960 k-points) on 16 vCPUs (AMD EPYC).", "r²SCAN single point (12 atoms, 480 k-points): 17 s on 16 vCPUs (AMD EPYC).", "Together these used 13 vCPU-minutes."]}}